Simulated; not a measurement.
{"formula": "Ag2ZnAl", "space_group": "P2/m", "property": "relaxed structure and formation energy", "method": {"name": "r²SCAN", "program": "dft", "known_error": "On alloys and other crystals with few anions or none in our tests, it missed measured formation enthalpies by 0.05 eV per atom and volumes by 1.5% on average. Its competing phases and elements may have used any of our builds. Put on one zero, their energies agreed within 0.13 meV per atom in nine of ten, but about one magnetic run in fifty ended in another state."}, "notes": ["A learned potential took the relaxation's first steps, and DFT finished it. No distortion of lower symmetry was looked for, except any that an order of spins or orbitals brings, so the crystal may be unstable against one.", "The hull is built from a list of measured and predicted phases of these elements, in the same method. Most of those were relaxed by a learned potential and then loosely by DFT, which in a few left the potential's cell as it was.", "In our tests the cohesive energies of 22 transition metals missed by 0.4 eV per atom on average, and a compound carries its elements' errors in proportion.", "The states at the Fermi level are averaged over about 0.1 eV.", "A label such as Ag1 counts that element's sites, in the structure's order.", "The formation energy is relative to fcc Ag, hcp Zn and fcc Al."], "structure": {"cell": {"a": 4.77, "b": 2.886, "c": 4.944, "beta": 110.01}, "sites": [["Ag", "1a", 0, 0, 0], ["Ag", "1f", 0, 0.5, 0.5], ["Zn", "1e", 0.5, 0.5, 0], ["Al", "1g", 0.5, 0, 0.5]], "relaxed_in": "r²SCAN", "before_relaxation": {"source": "a calculated one from the Alexandria database", "space_group": "P2/m", "cell": {"a": 4.683, "b": 3.015, "c": 4.9, "beta": 105.87}, "sites": [["Ag", "1a", 0, 0, 0], ["Ag", "1f", 0, 0.5, 0.5], ["Zn", "1e", 0.5, 0.5, 0], ["Al", "1g", 0.5, 0, 0.5]]}}, "values": {"formation_energy_eV_per_atom": -0.013, "energy_above_hull_meV_per_atom": 37, "cohesive_energy_eV_per_atom": 2.71, "band_gap_eV": 0.0, "states_at_fermi_level_per_eV_per_atom": 0.26, "unenhanced_sommerfeld_coefficient_mJ_per_K2_per_mol_of_atoms": 0.61, "density_g_per_cm3": 8.0, "volume_Å3_per_atom": 15.99, "magnetic_order": "none", "dimensions_of_bonding": 3, "is_polar": false, "nearest_neighbours_Å": {"Ag–Al": 2.79, "Ag–Zn": 2.79}, "neighbours": {"Ag1": "2 Al at 2.79 Å, 4 Zn at 2.79 Å and 6 Ag (4 at 2.86 and 2 at 2.89 Å) [cuboctahedron]", "Ag2": "2 Zn at 2.79 Å, 4 Al at 2.79 Å and 6 Ag (4 at 2.86 and 2 at 2.89 Å) [cuboctahedron]", "Zn": "6 Ag at 2.79 Å, 4 Al at 2.86 Å and 2 Zn at 2.89 Å [cuboctahedron]", "Al": "6 Ag at 2.79 Å, 4 Zn at 2.86 Å and 2 Al at 2.89 Å [cuboctahedron]"}, "lowest_mixture_of_other_formulas": [{"formula": "AgAl", "space_group": "Pmmn", "share_of_atoms": 0.375, "formation_energy_eV_per_atom": -0.043, "structure_is_from": "Alexandria"}, {"formula": "AgZn2", "space_group": "Fd-3m", "share_of_atoms": 0.375, "formation_energy_eV_per_atom": -0.048, "structure_is_by_analogy": true}, {"formula": "Ag3Al", "space_group": "R3", "share_of_atoms": 0.25, "formation_energy_eV_per_atom": -0.064, "structure_is_from": "the Materials Project"}], "energy_above_that_mixture_meV_per_atom": 37}, "notes_on_the_results": {"notes": ["Another structure of this formula, one from Alexandria in space group Pmm2, lies 11 meV per atom below the crystal. That structure has a formation energy of −0.024 eV per atom and 16.0 Å³ per atom, and is listed with 4 atoms in its primitive cell. On its own mesh of k-points, that structure's gap is zero in r²SCAN.", "No lower state came from starting with parallel spins."]}, "run_times": {"relaxation_and_ground_state": ["The learned potential PET-MAD, first guess at the structure, which DFT may not use (4 atoms): 10 s on 4 vCPUs (AMD EPYC).", "r²SCAN single point, 4 runs (4 atoms): from 9 s (140 k-points, spin-polarised) to 16 s (490 k-points, spin-polarised, light settings) on 4 vCPUs (Intel Xeon), summing to 48 s.", "r²SCAN relaxation (4 atoms, 588 k-points, 6 steps): 18 s on 4 vCPUs (Intel Xeon).", "r²SCAN relaxation (4 atoms, 3,192 k-points, 5 steps): 21 s on 16 vCPUs (Intel Xeon).", "r²SCAN single point with band energies (4 atoms, 686 k-points, bands at 889 k-points): 8 s on 16 vCPUs (Intel Xeon).", "Together these used 13 vCPU-minutes."]}}